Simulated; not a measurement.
{"formula": "Al2Se2IBr", "space_group": "Cm", "property": "refractive index and optical absorption", "method": {"name": "r²SCAN+rVV10 by independent particles, moved to HSE06's gap, without excitons, local fields, phonons or spin–orbit coupling", "program": "dft", "known_error": "In our tests on 54 crystals with direct gaps over 1.2 eV, it missed the refractive index measured below the gap by 3% on average, while Abbe numbers were about a quarter too high, and absorption near the edge was often only half the measured."}, "notes": ["Local fields would lower the index and the absorption most for light polarised perpendicular to its chains. If p, d or f levels of I form a band edge, spin–orbit coupling mixes them, which can brighten a weak or forbidden transition, though not one that parity forbids, and can shrink the spread between polarisations.", "The onsets share the error of HSE06's gap. In our tests on 150 semiconductors to which it gave 1 to 4 eV, HSE06 missed the measured gap by 0.3 eV on average, and was up to about 1 eV too narrow in ionic ones.", "The remaining notes are on the crystal's structure and ground state.", "The gap in r²SCAN+rVV10 is typically 20 to 30% too narrow, by our tests.", "With spin–orbit coupling a gap in r²SCAN+rVV10 is usually too narrow, so it needn't be nearer the real one than the gap without."], "caution": "Some of these results are doubtful; see the notes after them.", "structure": {"cell": {"a": 14.774, "b": 3.866, "c": 7.042, "beta": 115.28}, "sites": [["Al", "2a", 0, 0, 0], ["Al", "2a", 0.3554, 0, 0.0995], ["Se", "2a", 0.5379, 0, 0.2332], ["Se", "2a", 0.8164, 0, 0.8666], ["I", "2a", 0.2909, 0, 0.3707], ["Br", "2a", 0.0629, 0, 0.7584]], "relaxed_in": "r²SCAN+rVV10", "starting_structure": "a calculated one from the Open Quantum Materials Database"}, "values": {"refractive_index_at_long_wavelengths": 2.09, "electronic_permittivity": 4.38, "refractive_index_at_589_nm": 2.17, "refractive_index_at_589_nm_by_polarisation": {"at 53° from a": 2.09, "along b": 2.17, "at 28° from c": 2.23}, "birefringence_at_long_wavelengths": 0.122, "birefringence_at_589_nm": 0.135, "abbe_number": 21, "onset_of_direct_absorption_at_1_per_μm_eV": 3.98, "onset_above_band_gap_eV": 1.19, "onset_of_direct_absorption_at_10_per_μm_eV": 4.88, "direct_absorption_at_589_nm_per_μm": 0, "efficiency_of_an_ideal_solar_cell_0.5_μm_thick_by_direct_absorption_percent": 0.9}, "ground_state": {"method": "r²SCAN+rVV10", "program": "dft", "energy_above_hull_meV_per_atom": 21, "magnetic_order": "none"}, "notes_on_the_results": {"notes": ["Every transition is moved up by 0.45 eV, which makes the least direct gap 2.80 eV, as in HSE06. That is also its band gap, to within 0.02 eV.", "The transition across r²SCAN+rVV10's least direct gap, at Γ, is weak: its Kane energy 2|p|²/m is 0.06 eV, as a mean over polarisations. The first transition at that point whose mean Kane energy is 1 eV or more lies 1.21 eV higher.", "Direct absorption that is under 1 per μm, but can still matter in a thick piece, begins at the least direct gap of 2.80 eV.", "Some polarisation reaches 1 per μm at 3.86 eV, and at 4.05 eV all of them do, a spread of 0.19 eV. The first polarisation lies at 6° from c and the last at 8° from a, 67° apart.", "Up to 10 eV, the mean ε₂, smoothed by 0.1 eV, has a peak of 8.4 at 7.7 eV.", "Sunlight (AM1.5G) offers 3.2 mA/cm² above the band gap of 2.79 eV, of which a film 500 nm thick on a mirror, with no reflection at its front, absorbs 0.4. With only the radiative loss of a perfect absorber with that gap, a film's efficiency would be 0.9%.", "Spin–orbit coupling, which is left out, narrows the least direct gap by 0.12 eV, and may move the onsets by as much. The Abbe number would be lower, with the edge so near to blue light."]}, "run_times": {"this_property": ["HSE06 single point with band energies (6 atoms, 48 k-points, bands at 3 k-points): 33 s on 16 vCPUs (Intel Xeon).", "r²SCAN+rVV10 single point with independent-particle optics (6 atoms, 96 k-points, 48-point k-mesh for the optics, 64 bands, k·p interpolation between the k-points): 29 s on 4 vCPUs (AMD EPYC).", "r²SCAN+rVV10 single point with independent-particle optics (6 atoms, 96 k-points, 1 k-point for the optics, 13 empty bands): 24 s on 4 vCPUs (AMD EPYC).", "Together these used 12 vCPU-minutes."]}}